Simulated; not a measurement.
{"formula": "V2O5", "space_group": "Pmmn", "property": "a U for most anions' p and metals' d shells, and the gap", "method": {"name": "ACBN0, starting from the crystal as relaxed in r²SCAN+rVV10", "program": "Octopus 16.4; Quantum ESPRESSO 7.5", "run_in": "PBEsol+U by ACBN0", "as_run": ["Octopus calculated a U, less its J, for each shell below, from its own orbitals and occupations by ACBN0, self-consistently in PBEsol, without spin or spin–orbit coupling and with no atom moved."], "by_quantity": ["band gap: PBEsol with ACBN0's U's"], "in_general": "ACBN0 gives most anions' p shells and most metals' filled or filling d shells a U, from their Hartree–Fock energy, self-consistently in PBEsol without spin–orbit coupling. Its orbitals aren't orthogonalised, which can change gaps by 1 eV. A magnet starts from its ground state's order, and its orbitals' states aren't searched. On 67 crystals, four magnetic, our tests missed measured gaps by 0.5 eV on average, and by up to 2.4. Octopus calculates the U's and the bands, and Quantum ESPRESSO checks the gap with the same U's. Our own scripts read the gaps from them."}, "notes": ["Octopus calculated a U, less its J, for each shell below, from its own orbitals and occupations by ACBN0, self-consistently in PBEsol, without spin or spin–orbit coupling and with no atom moved.", "The band edges were sought on the k-mesh, and at the ground state's own edges and nearest valleys."], "structure": {"origin_choice": 2, "cell": {"a": 3.535, "b": 11.564, "c": 4.222}, "sites": [["V", "4e", 0.25, 0.1018, 0.1118], ["O", "2a", 0.25, 0.25, 1.0064], ["O", "4e", 0.25, 0.1032, 0.4852], ["O", "4e", 0.25, 0.5687, 0.9962]], "relaxed_in": "r²SCAN+rVV10", "starting_structure": "a measured one from the Crystallography Open Database"}, "values": {"band_gap_by_ACBN0_in_eV": 2.53, "mean_U_of_the_most_electronegative_anion's_p_shell_by_ACBN0_in_eV": 7.9}, "notes_on_the_results": {"notes": ["Hubbard U: V 3d 1.08, O1 2p 7.97, O2 2p 7.42 and O3 2p 8.23 eV. No other shell gets one. A state counts towards a U by its share on that shell, so the U is smaller, often by half, where the shell's band mixes with another.", "Band gap: those U's give 2.53 eV (Quantum ESPRESSO, which checks it, gives 2.55 eV). It is indirect, and the least direct one is 2.74 eV. In plain PBEsol, on the same structure, the gap is 1.70 eV."]}, "run_times": {"this_calculation": ["Octopus, PBEsol ACBN0 self-consistent DFT+U ground state with a second run without U (14 atoms, 32 k-points, 22×26×68 real-space grid): 16 min on 16 vCPUs (AMD EPYC)."]}}